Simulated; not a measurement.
{"formula": "Ca2SiO4", "space_group": "Pnma", "property": "lattice thermal conductivity", "of": {"temperature_K": 600}, "method": {"name": "the phonons' Boltzmann equation with three-phonon, four-phonon and isotope scattering, and wave-like tunnelling between branches, on forces from r²SCAN", "program": "The DFT code, phono3py 4.13 and FourPhonon 1.3, with our own scripts for the force constants", "known_error": "In our test of r²SCAN near 300 K on 44 crystals that are bonded in three dimensions, it lay typically 13% above single crystals' measured values and 50% above polycrystals', and one in ten was off by a factor of 2."}, "notes": ["The conductivity is a mean over directions, for the perfect lattice as it is at 0 K, whether or not that survives to this temperature.", "The force constants were fitted to the forces in 50 randomly displaced supercells, with Born charges found by perturbation theory with r²SCAN.", "The strongest bonds set the cubic forces' share, which says little of a loosely held atom.", "The carriers' medians are weighted by the heat that each mode carries, and that of the free path needn't be the product of the other two. These medians follow whichever modes still carry the heat, so more scattering can raise them.", "Branches are counted from the lowest at each wavevector.", "The phonons' mesh has 189 wavevectors, and a listed mode's share of the heat is that of all its equivalent wavevectors together. The modes nearest Γ also stand for the longer waves that the mesh misses, so their shares, and those of the lowest frequencies, depend on the mesh.", "Tunnelling between branches is in the conductivity, and is left out of the shares of the heat and of the medians. Tunnelling isn't calculated again for any figure in grains, with one isotope or without four-phonon scattering.", "The grains' walls are taken to scatter every phonon.", "Wavevectors q are in the reciprocal axes of the conventional cell.", "The remaining notes are on the crystal's structure and ground state.", "The gap in r²SCAN is typically 20 to 30% too narrow, by our tests."], "values": {"conductivity_W_per_m_K": 3.9, "conductivity_by_axis_W_per_m_K": {"a": 2.8, "b": 4.2, "c": 4.6}, "isotopically_pure_conductivity_W_per_m_K": 3.9, "conductivity_in_100_nm_grains_W_per_m_K": 3.2, "lattice_thermal_diffusivity_mm2_per_s": 1.4, "isochoric_heat_capacity_MJ_per_m3_K": 2.72, "heat_carriers": {"median_free_path_nm": 13, "median_speed_km_per_s": 3.7, "median_lifetime_ps": 3.4, "percent_of_heat_capacity_that_carries_half_the_heat": 1.0}, "frequency_below_which_heat_is_carried_cm-1": {"50%": 84, "90%": 217}, "percent_of_heat_by_frequency_cm-1": {"0 to 50": 17, "50 to 100": 41, "100 to 150": 18, "150 to 200": 12, "200 to 250": 3, "250 to 300": 1, "300 to 350": 1, "350 to 400": 1, "400 to 450": 1, "over 450": 5}, "percent_of_heat_by_branch": {"1": 23, "2": 18, "3": 16, "4": 5, "5": 6, "6": 3, "7 to 84": 30}, "modes_that_carry_the_most_heat": [{"branch": 3, "at": "q = (0, 0, 1/9)", "equivalent_wavevectors": 2, "frequency_cm-1": 58, "speed_km_per_s": 7.8, "lifetime_ps": 13, "percent_of_heat": 4.4}, {"branch": 1, "at": "q = (1/3, 0, 1/9)", "equivalent_wavevectors": 4, "frequency_cm-1": 46, "speed_km_per_s": 3.7, "lifetime_ps": 17, "percent_of_heat": 2.8}, {"branch": 3, "at": "q = (1/3, 0, 0)", "equivalent_wavevectors": 2, "frequency_cm-1": 64, "speed_km_per_s": 6.0, "lifetime_ps": 9.1, "percent_of_heat": 2.8}, {"branch": 1, "at": "q = (0, 1/7, 1/9)", "equivalent_wavevectors": 4, "frequency_cm-1": 42, "speed_km_per_s": 4.1, "lifetime_ps": 16, "percent_of_heat": 2.7}, {"branch": 3, "at": "q = (0, 1/7, 1/9)", "equivalent_wavevectors": 4, "frequency_cm-1": 80, "speed_km_per_s": 7.7, "lifetime_ps": 4.2, "percent_of_heat": 2.5}, {"branch": 3, "at": "q = (0, 1/7, 0)", "equivalent_wavevectors": 2, "frequency_cm-1": 51, "speed_km_per_s": 7.1, "lifetime_ps": 9.0, "percent_of_heat": 2.4}, {"branch": 1, "at": "q = (0, 1/7, 0)", "equivalent_wavevectors": 2, "frequency_cm-1": 29, "speed_km_per_s": 4.1, "lifetime_ps": 26, "percent_of_heat": 2.3}, {"branch": 1, "at": "q = (1/3, 1/7, 1/9)", "equivalent_wavevectors": 8, "frequency_cm-1": 53, "speed_km_per_s": 3.7, "lifetime_ps": 7.5, "percent_of_heat": 2.2}], "heat_capacity_weighted_anharmonic_linewidth_percent_of_frequency": 3.2, "cubic_forces_at_classical_thermal_displacements_percent_of_harmonic": 20, "four_phonon_percent_of_heat_carrying_phonons_scattering": 9, "tunnelling_percent_of_conductivity": 16}, "structure": {"cell": {"a": 11.208, "b": 6.747, "c": 5.075}, "sites": [["Ca", "4a", 0, 0, 0], ["Ca", "4c", 0.2193, 0.25, 0.4904], ["Si", "4c", 0.4036, 0.25, 0.9272], ["O", "4c", 0.0391, 0.25, 0.7027], ["O", "4c", 0.4073, 0.25, 0.2475], ["O", "8d", 0.1623, 0.5555, 0.297]], "relaxed_in": "r²SCAN", "starting_structure": "a measured one from the Crystallography Open Database"}, "ground_state": {"method": "r²SCAN", "program": "dft", "energy_above_hull_meV_per_atom": 0, "magnetic_order": "none"}, "notes_on_the_results": {"notes": ["The conductivity would be 11% higher without four-phonon scattering, and unchanged in the relaxation-time approximation.", "Our own correction for the longest sound waves, which phono3py's mesh samples poorly, gives 12% of the conductivity.", "A separate calculation of its harmonic spectrum, by frozen waves, found no imaginary mode at its own wavevectors."]}, "run_times": {"this_property": ["Drawing of randomly displaced supercells: 2 s on 4 vCPUs (Intel Xeon).", "r²SCAN single point, 50 runs: from 9 s (84 atoms, 3 k-points) to 94 s (140 atoms, 6 k-points) on 16 vCPUs, summing to 17 min.", "r²SCAN single point, 4 runs (84 atoms, 2 k-points): 14 to 34 s each on 4 vCPUs, summing to 78 s.", "r²SCAN DFPT permittivity and Born charges with their ground state (28 atoms, 24 k-points): 2.8 min on 16 vCPUs (AMD EPYC).", "phono3py and FourPhonon, phonon Boltzmann transport with three-phonon scattering and randomly sampled four-phonon processes, after a fit of force constants to given forces (28 atoms, 189 three-phonon q-points): 4.6 min on 16 vCPUs (AMD EPYC).", "Together these used 6.7 vCPU-hours."]}}